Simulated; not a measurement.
{"formula": "NaLi2IrCl8", "space_group": "P-1", "property": "refractive index and optical absorption", "method": {"name": "r²SCAN+rVV10 by independent particles, moved to HSE06's gap, without excitons, local fields, phonons or spin–orbit coupling", "program": "dft", "known_error": "We have no test on magnets, and in our tests on 54 other crystals with direct gaps over 1.2 eV, it missed the refractive index measured below the gap by 3% on average."}, "notes": ["Spin–orbit coupling, which is left out, may change the gap and this spectrum.", "The onsets share the error of HSE06's gap. In our one test on a magnet of a 4d or 5d metal HSE06's gap was about 2 eV wider than the measured one, and in 44 magnetic insulators of 3d metals it missed by 0.7 eV on average.", "The remaining notes are on the crystal's structure and ground state.", "Without a U, the gap in r²SCAN+rVV10 of a compound with moments on an open d shell can be several times too narrow.", "The magnetic orders were compared without spin–orbit coupling, which is strong on Ir, and can change which is lowest.", "r²SCAN+rVV10 can choose the wrong magnetic order, or give one to a crystal that really has none."], "caution": "Some of these results are doubtful; see the notes after them.", "structure": {"cell": {"a": 6.072, "b": 6.123, "c": 7.891, "alpha": 68.97, "beta": 90.52, "gamma": 80.33}, "sites": [["Na", "1a", 0, 0, 0], ["Li", "2i", 0.4621, 0.3214, 0.1822], ["Ir", "1b", 0, 0, 0.5], ["Cl", "2i", 0.0656, 0.2747, 0.2194], ["Cl", "2i", 0.1399, 0.216, 0.6436], ["Cl", "2i", 0.3539, 0.7781, 0.5188], ["Cl", "2i", 0.405, 0.7329, 0.0751]], "relaxed_in": "r²SCAN+rVV10", "starting_structure": "a calculated one from the Alexandria database"}, "values": {"refractive_index_at_long_wavelengths": 3.34, "electronic_permittivity": 11.2, "refractive_index_at_589_nm": 1.59, "refractive_index_at_589_nm_by_polarisation": {"at 30° from a": 1.07, "at 46° from b": 1.65, "at 36° from c": 1.94}, "birefringence_at_long_wavelengths": 1.045, "birefringence_at_589_nm": 0.867, "abbe_number": null, "onset_of_direct_absorption_at_1_per_μm_eV": 0.61, "onset_above_band_gap_eV": 0.0, "onset_of_direct_absorption_at_10_per_μm_eV": 0.63, "direct_absorption_at_589_nm_per_μm": 11, "efficiency_of_an_ideal_solar_cell_0.5_μm_thick_by_direct_absorption_percent": 19.3}, "ground_state": {"method": "r²SCAN+rVV10", "program": "dft", "energy_above_hull_meV_per_atom": 81, "magnetic_order": "antiferromagnetic"}, "notes_on_the_results": {"notes": ["Every transition is moved up by 0.43 eV, which makes the least direct gap 0.61 eV, as in HSE06. That is also its band gap.", "The transition across r²SCAN+rVV10's least direct gap is forbidden or nearly so: its Kane energy 2|p|²/m is under 0.01 eV. No transition at that point up to 3.0 eV higher has a mean Kane energy of 1 eV. But absorption is strong just above that gap, so the transition across the least direct gap doesn't describe the edge.", "Up to 8 eV, the mean ε₂, smoothed by 0.1 eV, has peaks of 16 at 0.7 eV, 2.3 at 4.7 eV and 4.6 at 6.7 eV.", "Light of 589 nm lies above the direct gap, so the index there is the real part of a complex one, which we haven't tested and which can change fast with the wavelength. The mean index rises by 0.1610 from 656 to 486 nm, for an Abbe number of 3.7, which doesn't count, since the crystal absorbs at or near those wavelengths.", "Sunlight (AM1.5G) offers 61.9 mA/cm² above the band gap of 0.61 eV, of which a film 500 nm thick on a mirror, with no reflection at its front, absorbs 61.8. With only the radiative loss of a perfect absorber with that gap, a film's efficiency would be 19.3%. That is as uncertain as the absorption near the edge.", "The shift exceeds the gap that it corrects, so the strength of the absorption near the edge is uncertain. Where that absorption is strong, the index is uncertain too, even at long wavelengths. In a magnet one shift for all transitions is crude, and those within an ion's own shell, which colour many such crystals, are missing. If p, d or f levels of Ir form a band edge, spin–orbit coupling mixes them, which can brighten a weak or forbidden transition, though not one that parity forbids.", "The remaining notes are on the crystal's structure and ground state.", "By the formula's charges, its Ir has four 5d electrons, and in an octahedron spin–orbit coupling usually leaves such an ion with no moment (J = 0). So the real crystal may well have no moments on Ir, and no order of them. In our tests K₂OsBr₆ and Ba₂YIrO₆ kept their moments even with the coupling, though both are really non-magnetic (Warzanowski et al., doi:10.1103/PhysRevB.108.125120, 2023; and Hammerath et al., arXiv:1707.06027, 2017).", "Spin–orbit coupling takes the ground state's largest spin moment from 0.77 to 0.49 μB."]}, "run_times": {"this_property": ["HSE06 single point with band energies, 3 runs (24 atoms, 18 k-points, spin-polarised): from 30 s (bands at 7 k-points) to 61 s (bands at 9 k-points) on 32 vCPUs, summing to 2.1 min.", "PBEsol+U single point, 5 runs (24 atoms, 6 k-points, spin-polarised): 7 s each on 4 vCPUs (AMD EPYC), summing to 35 s.", "PBEsol+U search for the lowest filling of the orbitals (24 atoms, 6 k-points, spin-polarised, light settings): 37 s on 4 vCPUs (AMD EPYC).", "r²SCAN+rVV10 single point with independent-particle optics (24 atoms, 192 k-points, 199 bands, k·p interpolation between the k-points, spin-polarised): 1.8 min on 16 vCPUs (AMD EPYC).", "r²SCAN+rVV10 single point with independent-particle optics (24 atoms, 192 k-points, 1 k-point for the optics, 40 empty bands, spin-polarised): 71 s on 16 vCPUs (AMD EPYC).", "Together these used 2.0 vCPU-hours."]}}